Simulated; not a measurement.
{"formula": "La3MgZn8", "space_group": "R3m", "property": "electric field gradients and quadrupole couplings", "method": {"name": "r²SCAN", "program": "dft", "known_error": "In our tests on 74 crystals, 83 quadrupole couplings of various elements lay typically 10% from the measured ones, and within 25% four times in five, though small ones can be far off."}, "notes": ["The gradients are for atoms at rest. Vzz is the tensor's principal value of largest size. A coupling is the size of eQVzz/h, for the isotope's tabulated quadrupole moment Q (Stone, IAEA, INDC(NDS)-0833, 2021). A site's number counts its element's sites in the structure's order."], "caution": "Some of these results are doubtful; see the notes after them.", "values": {"sites": {"La1": {"Vzz_1e21_V_per_m2": 4.01, "asymmetry": 0.0, "Vzz_axis": "along c (towards a neighbouring La)", "isotope": "139La", "quadrupole_coupling_size_MHz": 20.0, "highest_NQR_line_MHz": 4.28}, "La2": {"Vzz_1e21_V_per_m2": -1.51, "asymmetry": 0.0, "Vzz_axis": "along c (towards a neighbouring La)", "isotope": "139La", "quadrupole_coupling_size_MHz": 7.52, "highest_NQR_line_MHz": 1.61}, "La3": {"Vzz_1e21_V_per_m2": -5.01, "asymmetry": 0.0, "Vzz_axis": "along c (towards a neighbouring Mg)", "isotope": "139La", "quadrupole_coupling_size_MHz": 25.0, "highest_NQR_line_MHz": 5.35}, "Mg": {"Vzz_1e21_V_per_m2": -0.16, "asymmetry": 0.0, "isotope": "25Mg", "quadrupole_coupling_size_MHz": 0.77, "highest_NQR_line_MHz": 0.231}, "Zn1": {"Vzz_1e21_V_per_m2": null}, "Zn2": {"Vzz_1e21_V_per_m2": 2.98, "asymmetry": 0.0, "isotope": "67Zn", "quadrupole_coupling_size_MHz": 8.78, "highest_NQR_line_MHz": 2.64}, "Zn3": {"Vzz_1e21_V_per_m2": -2.23, "asymmetry": 0.18, "isotope": "67Zn", "quadrupole_coupling_size_MHz": 6.59, "highest_NQR_line_MHz": 1.97}, "Zn4": {"Vzz_1e21_V_per_m2": -2.63, "asymmetry": 0.69, "isotope": "67Zn", "quadrupole_coupling_size_MHz": 7.75, "highest_NQR_line_MHz": 2.16}}}, "structure": {"cell": {"a": 5.534, "c": 27.227}, "sites": [["La", "3a", 0, 0, 0], ["La", "3a", 0, 0, 0.1254], ["La", "3a", 0, 0, 0.5029], ["Mg", "3a", 0, 0, 0.6281], ["Zn", "3a", 0, 0, 0.3145], ["Zn", "3a", 0, 0, 0.8131], ["Zn", "9b", 0.1646, 0.8354, 0.8983], ["Zn", "9b", 0.1671, 0.8329, 0.3955]], "relaxed_in": "r²SCAN", "starting_structure": "a calculated one from the Alexandria database"}, "ground_state": {"method": "r²SCAN", "program": "dft", "energy_above_hull_meV_per_atom": 83, "magnetic_order": "none"}, "notes_on_the_results": {"notes": ["In 10²¹ V/m², Vzz comes out as −0.18 (asymmetry 0.00) at Zn1. That isn't given as a value, since it changes much with the k-points.", "At Mg, Zn2, Zn3 and Zn4, a coarser mesh of k-points may change the gradient by up to a quarter, or by 0.04 × 10²¹ V/m² where it is small."]}, "run_times": {"this_property": ["r²SCAN single point with electric field gradients (12 atoms, 864 k-points): 24 s on 16 vCPUs (AMD EPYC).", "r²SCAN single point with electric field gradients (12 atoms, 392 k-points): 48 s on 4 vCPUs (Intel Xeon).", "Together these used 9.6 vCPU-minutes."]}}